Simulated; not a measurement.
{"formula": "CaZn10In", "space_group": "Pmmm", "property": "Bader charges", "method": {"name": "r²SCAN, with Bader's analysis of the density", "program": "our DFT code", "known_error": "In our tests on over 100 crystals, our DFT code's and VASP's mean charges of an element differed by 0.01 e in the median, and by about 0.3 e at most, in perchlorates, where our DFT code's match a calculation with all the electrons."}, "notes": ["Sites are numbered by element in the order of the structure's list, and are given only where an element's atoms differ by 0.05 e or more.", "A Bader charge is not an oxidation state: in a salt it's usually smaller, and in an alloy it also counts how the atoms share the space.", "Our own script averages the atoms' charges, and gives any maximum of the density on a bond between two like atoms of a non-metal or metalloid to those atoms.", "Electrons between the atoms, as in an electride, count as an atom's unless the density has a maximum there."], "structure": {"cell": {"a": 4.235, "b": 5.263, "c": 9.15}, "sites": [["Ca", "1a", 0, 0, 0], ["Zn", "1d", 0.5, 0, 0.5], ["Zn", "1f", 0.5, 0.5, 0], ["Zn", "2q", 0, 0, 0.341], ["Zn", "2r", 0, 0.5, 0.1841], ["Zn", "4v", 0.5, 0.2405, 0.2391], ["In", "1g", 0, 0.5, 0.5]], "relaxed_in": "r²SCAN", "starting_structure": "a calculated one from the Alexandria database"}, "values": {"mean_charges_e": {"Ca": 1.36, "Zn": -0.16, "In": 0.22}, "charges_of_unlike_sites_e": {"Zn1": -0.07, "Zn2": -0.23, "Zn3": -0.1, "Zn4": -0.19, "Zn5": -0.17}, "mean_basin_volumes_Å3": {"Ca": 14.0, "Zn": 16.6, "In": 24.0}}, "ground_state": {"method": "r²SCAN", "program": "our DFT code", "energy_above_hull_meV_per_atom": 110, "magnetic_order": "none"}, "run_times": {"this_property": ["Our DFT code, r²SCAN single point with Bader charges (12 atoms, 432 k-points): 46 s on 4 vCPUs (AMD EPYC)."]}}